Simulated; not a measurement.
{"formula": "Ti2PtCu", "space_group": "I4/mmm", "property": "magnetic ground state among collinear orders", "method": {"name": "r²SCAN", "program": "dft", "known_error": "On metals with no moment on V to Ni or in an f shell in our tests, it told rightly whether a magnet has a net moment or is an antiferromagnet in 4 of 7, gave moments to 7 of 18 that have no magnetic order, and made weak magnets' moments several times too large. Its competing phases and elements may have used any of our builds. Put on one zero, their energies agreed within 0.13 meV per atom in nine of ten, but about one magnetic run in fifty ended in another state."}, "notes": ["The moments are spins alone, and a site's is that within a sphere whose radius is about 0.4 of its atom's shortest bond.", "The values with spin–orbit coupling rest on a further run, with no atom moved and the spins started along c. All the others leave it out.", "r²SCAN can give a metal moments that are too large, or that the real one lacks, and can choose the wrong order."], "caution": "Some of these results are doubtful; see the notes after them.", "structure": {"cell": {"a": 3.922, "c": 7.694}, "sites": [["Ti", "4d", 0, 0.5, 0.25], ["Pt", "2a", 0, 0, 0], ["Cu", "2b", 0, 0, 0.5]], "relaxed_in": "r²SCAN", "starting_structure": "a calculated one from the Alexandria database"}, "values": {"magnetic_order": "antiferromagnetic", "kind_of_order_is_decided_in_this_method": true, "net_moment_μB_per_formula_unit": 0.0, "site_moments_μB": {"Ti": [0.62, -0.62]}, "with_spin_orbit": {"sizes_of_spin_moments_μB": {"Ti": 0.61}}, "without_it_on_the_same_k_points": {"sizes_of_spin_moments_μB": {"Ti": 0.61}}, "list_of_orders": [{"order": "the ground state's order (spins opposed in none of the Ti–Ti pairs at 2.78 Å and all at 3.83 Å)", "energy_meV_per_magnetic_atom": -4.9}, {"order": "spins opposed in none of the Ti–Ti pairs at 2.78 Å and half at 3.83 Å", "energy_meV_per_magnetic_atom": -1.8}, {"order": "parallel spins", "energy_meV_per_magnetic_atom": 0}, {"order": "spins opposed in 1/4 of the Ti–Ti pairs at 2.78 Å and none at 3.83 Å", "energy_meV_per_magnetic_atom": 14.0}]}, "ground_state": {"method": "r²SCAN", "program": "dft", "energy_above_hull_meV_per_atom": 74}, "notes_on_the_results": {"notes": ["By their coarse meshes of k-points, the list's energies can be several meV off.", "Spins are parallel out to 2.77 Å, and opposed in all of the Ti–Ti pairs at 3.85 Å and in none at 3.92 Å. The spins form alternating (001) layers, 3.8 Å apart.", "This is the lowest state found from 11 collinear starts. The list's distances and energies, per Ti, are from rougher runs with fewer k-points, on the structure relaxed from parallel spins. With the two compared states relaxed and with the full k-points, this state lies 6.0 meV per Ti below parallel spins. The list leaves out further states, from +17.2 up."]}}